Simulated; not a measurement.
{"formula": "Cu3InTiS4", "space_group": "P2_1/m", "property": "band gap", "method": {"name": "HSE06, without phonons or spin–orbit coupling, but for the values that name the coupling", "program": "dft", "known_error": "In our tests on nine compounds of Cu with an early transition metal, HSE06 was usually too wide, by 0.3 eV on average, and in two such oxides of Ag it was within 0.25."}, "notes": ["HSE06's band edges were sought on its k-mesh, at points where the ground state's bands lie at or near their edges, and where its own levels pointed to a narrower gap. So a place that symmetry doesn't fix is usually taken from those bands, and is only rough.", "Coordinates of k are in the reciprocal axes of the conventional cell."], "caution": "The crystal's structure or ground state is in some doubt; see the notes after the results.", "structure": {"cell": {"a": 5.561, "b": 7.382, "c": 9.665, "beta": 108.25}, "sites": [["Cu", "2e", 0.1374, 0.25, 0.2861], ["Cu", "4f", 0.2684, 0.0075, 0.4972], ["In", "2e", 0.0466, 0.25, 0.8752], ["Ti", "2e", 0.6332, 0.25, 0.2775], ["S", "2e", 0.7822, 0.25, 0.089], ["S", "2e", 0.9744, 0.25, 0.4926], ["S", "4f", 0.3954, 0.5018, 0.2882]], "relaxed_in": "r²SCAN", "starting_structure": "a calculated one from the Open Quantum Materials Database"}, "values": {"band_gap_eV": 2.22, "gap_type": "indirect", "valence_top_at": "near k = (0.4, 0, −0.53)", "conduction_bottom_at": "Γ", "least_direct_gap_eV": 2.57, "least_direct_gap_at": "near k = (0.4, 0, 0.2)", "band_gap_with_spin_orbit_eV": 2.21}, "ground_state": {"method": "r²SCAN", "program": "dft", "energy_above_hull_meV_per_atom": 122, "band_gap_eV": 1.37, "magnetic_order": "none"}, "notes_on_the_results": {"notes": ["The gap with spin–orbit coupling is HSE06's, less the 0.01 eV that the coupling takes from the gap in r²SCAN on this structure.", "The remaining notes are on the crystal's structure and ground state.", "The crystal's relaxation moved far from the starting structure."]}, "run_times": {"this_property": ["HSE06 single point with band energies (18 atoms, 40 k-points, bands at 8 k-points): 44 s on 16 vCPUs (AMD EPYC).", "r²SCAN+SOC single point with band energies (18 atoms, 24 k-points, with a search for the band edges over many further k-points): 23 s on 16 vCPUs (AMD EPYC).", "Together these used 18 vCPU-minutes.", "Of these, the runs added for a study of the band edges with spin–orbit coupling (methods run: r²SCAN+SOC) used 6.1 vCPU-minutes.", "A calculation may also rest on runs that weren't added for it."]}}